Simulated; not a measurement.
{"subject": "Segregation of Cu in place of W to the coincidence interface of tetragonal WSi2(110) with Ti-terminated TiN(111)", "series": ["Guests in place of W at the coincidence interface of tetragonal WSi2(110) with Ti-terminated TiN(111), in which the guest changes", "Cu in place of W at the interfaces of WSi2 (C11b), in which the other material or the faces that meet changes"], "method": "Plane-wave PAW r²SCAN, at a cutoff of 510 eV, with no spin–orbit coupling, zero-point energy or entropy. The periodic cell has 135 sites and one guest for every 0.71 nm² of the interface, 9.0 Å from its images. Its size is fixed, and its second interface, whose atoms are held, is 13.6 Å away across the WSi2. The learned potential PET-MAD proposed forms at the interface from 38 starts. r²SCAN relaxed 4 of those forms, mostly the likeliest to be lowest. The perfect crystal, in a cell of 81 sites, was searched likewise. Throughout, the perfect crystal included, the guest replaces one W atom. It may prefer another sort of site, which isn't compared here. A guest beside a vacancy wasn't tried, and a large one may lie lower there. Nor was it tried on the sites of the TiN or inside that, where it may lie lower. Relaxations ran to 0.015 eV/Å, looser than the program's default, on 6 k-points with a Gaussian smearing of 0.25 eV. Each energy is a single point on 35 k-points, at a smearing of 0.15 eV, with a search for lower electronic states, extrapolated to no smearing. In those the program solves a few k-points and interpolates to the rest, which isn't its default, and the search's trials take a coarser mesh. The other cells' meshes are about as dense. The other methods are such single points on r²SCAN's lowest structures, scaled to their own volume of WSi2: PBEsol (480 eV, lengths × 0.9988) and RPBE (480 eV, lengths × 1.011). Neighbours are an element's atoms up to 1.25 times as far as its nearest. A segregation energy is a form's energy less that of the guest's lowest form in the perfect crystal, so a negative one means that the interface binds it. The perfect crystal's lowest form was also relaxed in r²SCAN in a cell of 432 sites. That changes its lowest energy by -0.04 eV in r²SCAN, -0.03 eV in PBEsol and -0.04 eV in RPBE, and the segregation energies count from there. Whether the guest would dissolve or precipitate isn't tested.", "known_errors": "In our tests on 6 cases at interfaces, twice the area moved the lowest segregation energy by 0.04 eV on average (8% of the mean size, and at most 0.11 eV), and the change in the work of separation by 0.07 eV on average (8% of the mean size, and at most 0.18 eV). Harder searches on other potentials found a form over 0.05 eV lower, in the bulk or at the interface, in none of 20 random cases, and on the faces in 4 of 20. None of those tests had a compound wire or SiO2. In MoSi2 and WSi2 a defect's energy can converge slowly with the cell's size. So a weak binding's sign may differ at a lower coverage. ", "lab_check": "Too few measurements could be compared to pass or fail our segregation energies at interfaces. Against the only one, a loosely measured enthalpy at Al's interface with Al₂O₃, r²SCAN bound the guest too weakly, by 57% of the measured size.", "clean_interface": {"method": "r²SCAN", "surface_cells_of_wire_and_partner": [4, 9], "angle_between_their_shortest_lattice_vectors_deg": 0.2, "wire_strain_percent": 0, "partner_principal_strains_percent": [1.2, 0.4], "wire_thickness_A": 13.6, "partner_thickness_A": 9.6, "wire_atoms_in_a_full_layer": 12, "wire_atoms_added_at_the_interface": 0, "wires_outer_layers": [{"atoms": 12, "spacing_from_the_partners_first_layer_A": 2.34}], "pairs_across_the_interface": {"Si-N": {"shortest_A": 3.49}, "Si-Ti": {"shortest_A": 2.46, "within_3.25_A": {"pairs_per_nm2": 19.7, "mean_A": 2.66}}, "W-N": {"shortest_A": 3.62}, "W-Ti": {"shortest_A": 2.55, "within_3.86_A": {"pairs_per_nm2": 26.8, "mean_A": 3.32}}}, "work_of_separation_J_m2": 4.49, "work_of_parting_one_layer_within_the_wire_J_m2": 4.3, "found_by": "learned potentials' searches over translations and the number of the wire's formula units, with the lowest forms relaxed in r²SCAN. The orientation and termination were chosen, and the interface was kept sharp."}, "in_the_perfect_crystal": [{"form": "in place of W", "r²SCAN": {"site_without_the_guest": {"neighbours": "10 Si at a mean 2.61 Å and 4 W at a mean 3.21 Å", "Voronoi_volume_A3": 13.4}, "guest_to_neighbours_A": {"Si": [2.61, 2.62, 2.62, 2.62, 2.62, 2.62, 2.62, 2.62, 2.63, 2.63], "W": [3.23, 3.23, 3.24, 3.24]}, "guest_Voronoi_volume_A3": 13.5, "largest_move_of_the_host_A": 0.02, "guest_Bader_charge_e": 0.06, "guest_Hirshfeld_moment_muB": 0.0}, "PBEsol": {"guest_Hirshfeld_moment_muB": 0.0}, "RPBE": {"guest_Hirshfeld_moment_muB": 0.0}}], "at_the_interface": [{"form": "in place of W, 1.2 Å from the plane (the roomiest site)", "such_places_per_nm2": 1.41, "r²SCAN": {"site_without_the_guest": {"neighbours": "1 Ti at a mean 2.55 Å, 8 Si at a mean 2.64 Å and 2 W at a mean 3.21 Å", "Voronoi_volume_A3": 14.5}, "guest_off_that_site_A": 0.39, "guest_to_neighbours_A": {"Si": [2.32, 2.33, 2.63, 2.65, 2.65, 2.74, 2.74, 2.77], "Ti": [2.62], "W": [2.95, 2.95]}, "guest_Voronoi_volume_A3": 13.4, "largest_move_of_the_host_A": 0.33, "guest_Bader_charge_e": -0.45, "guest_Hirshfeld_moment_muB": 0.0, "segregation_energy_eV": -2.4}, "PBEsol": {"guest_Hirshfeld_moment_muB": 0.0}, "RPBE": {"guest_Hirshfeld_moment_muB": 0.0}}, {"form": "in place of W, 1.2 Å from the plane", "such_places_per_nm2": 2.82, "r²SCAN": {"site_without_the_guest": {"neighbours": "8 Si at a mean 2.60 Å, 4 Ti at a mean 3.14 Å and 2 W at a mean 3.20 Å", "Voronoi_volume_A3": 14.1}, "guest_to_neighbours_A": {"Si": [2.51, 2.52, 2.57, 2.6, 2.64, 2.65, 2.66, 2.72], "Ti": [2.87, 2.87, 3.56, 3.57], "W": [3.11, 3.17]}, "guest_Voronoi_volume_A3": 14.3, "largest_move_of_the_host_A": 0.07, "guest_Bader_charge_e": -0.24, "guest_Hirshfeld_moment_muB": 0.0, "segregation_energy_eV": -1.07}}, {"form": "in place of W, 1.2 Å from the plane", "such_places_per_nm2": 1.41, "r²SCAN": {"site_without_the_guest": {"neighbours": "8 Si at a mean 2.58 Å, 4 Ti at a mean 3.19 Å and 2 W at a mean 3.16 Å", "Voronoi_volume_A3": 14.0}, "guest_to_neighbours_A": {"Si": [2.48, 2.5, 2.57, 2.57, 2.59, 2.6, 2.6, 2.63], "Ti": [2.98, 2.98, 3.59, 3.65], "W": [3.07, 3.07]}, "guest_Voronoi_volume_A3": 14.0, "largest_move_of_the_host_A": 0.06, "guest_Bader_charge_e": -0.2, "guest_Hirshfeld_moment_muB": 0.0, "segregation_energy_eV": -0.58}}, {"form": "in place of W, 3.5 Å from the plane (the tightest site)", "such_places_per_nm2": 1.41, "r²SCAN": {"site_without_the_guest": {"neighbours": "10 Si at a mean 2.60 Å and 4 W at a mean 3.20 Å", "Voronoi_volume_A3": 13.3}, "guest_to_neighbours_A": {"Si": [2.42, 2.45, 2.48, 2.59, 2.61, 2.62, 2.64, 2.66, 2.7, 2.98], "W": [3.03, 3.05, 3.36, 3.38]}, "guest_Voronoi_volume_A3": 13.2, "largest_move_of_the_host_A": 0.18, "guest_Bader_charge_e": -0.01, "guest_Hirshfeld_moment_muB": 0.0, "segregation_energy_eV": -0.07}}], "lowest_form": {"segregation_energy_eV": {"r²SCAN": -2.4, "PBEsol": -2.24, "RPBE": -2.08}, "agreement": "The methods agree on the sign. In r²SCAN, PBEsol and RPBE the interface binds the guest. They span 0.32 eV, or 13% of the largest."}, "cohesion": {"method": "The cell is parted between its two materials by 13 Å of vacuum, with a dipole correction, and relaxed. The change in the work of separation is the guest's energy on the faces less that in its lowest form at the interface (Rice and Wang's measure), so a positive one strengthens it and a negative one embrittles it. This is ideal brittle parting, with no plasticity, and it matters only as far as the guest gathers there. r²SCAN relaxed 2 of the potential's forms on the faces. The two materials stay joined at the cell's second interface.", "lab_check": "This sort missed its lab check, of the sign of a guest's effect on adhesion. With the guest in the lowest form that counted on either face, r²SCAN (in some cases r²SCAN+rVV10) had the right sign in 12 of 13 cases where it lowers a measured adhesion, and in 6 of 11 where it raises one (3 of 11 before we found values on oxides' faces unsound, and stopped counting them). With the guest kept on the wire's face those were 9 of 13 and 9 of 11. Most of the measurements are loose, and a bare face can be far more reactive than a real one.", "doubts": ["Some of these results are doubtful; see the notes after them."], "with_the_guest_on_the_face_of_the_wire": {"form": "in place of W, 0.3 Å beneath the outermost plane of the face of WSi2, though open to the vacuum", "r²SCAN": {"site_without_the_guest": {"neighbours": "8 Si at a mean 2.58 Å and 2 W at a mean 3.15 Å"}, "guest_to_neighbours_A": {"Si": [2.41, 2.41, 2.66, 2.66, 2.66, 2.67, 2.67, 2.67], "W": [3.01, 3.01]}, "largest_move_of_the_host_A": 0.08, "guest_Bader_charge_e": -0.19, "guest_Hirshfeld_moment_muB": 0.0, "change_in_work_function_eV": 0.16, "segregation_energy_eV": -3.21}, "PBEsol": {"guest_Hirshfeld_moment_muB": 0.0}, "RPBE": {"guest_Hirshfeld_moment_muB": 0.0}, "change_in_work_of_separation_eV_per_guest": {"r²SCAN": -0.8, "PBEsol": -0.8, "RPBE": -0.73}, "at_this_coverage": {"r²SCAN": {"J_m2": -0.18, "percent_of_the_clean_work": -4.0}}, "agreement": "The methods agree on the sign. In r²SCAN, PBEsol and RPBE it lowers the work of separation of the interface. They span 0.07 eV, or 9% of the largest."}, "with_the_guest_on_the_face_of_the_other_material": {"form": "1.9 Å beyond the outermost plane of the face of TiN, with one W site left empty on the other face", "r²SCAN": {"site_without_the_guest": {"neighbours": "8 Si at a mean 2.58 Å and 2 W at a mean 3.15 Å"}, "guest_to_neighbours_A": {"Ti": [2.55, 2.55, 2.56], "N": [3.43, 3.45, 3.45]}, "largest_move_of_the_host_A": 0.09, "guest_Bader_charge_e": -0.75, "guest_Hirshfeld_moment_muB": 0.02, "change_in_work_function_eV": -0.3, "segregation_energy_eV": -1.67}, "PBEsol": {"guest_Hirshfeld_moment_muB": 0.08}, "RPBE": {"guest_Hirshfeld_moment_muB": 0.07}, "change_in_work_of_separation_eV_per_guest": {"r²SCAN": 0.73, "PBEsol": 0.75, "RPBE": 0.39}, "at_this_coverage": {"r²SCAN": {"J_m2": 0.16, "percent_of_the_clean_work": 3.7}}, "agreement": "The methods agree on the sign. In r²SCAN, PBEsol and RPBE it raises the work of this parting, which isn't the easiest. They span 0.36 eV, or 48% of the largest."}, "notes_on_the_results": {"doubts": ["In r²SCAN, PBEsol and RPBE, on the faces, the cell without the guest is magnetic, and the guest can change its moments.", "The clean WSi2 parts more easily within itself, so this isn't where the joint would break, and its own atoms may also gain by staying on the other face."]}}, "structure": {"about": "The lowest form at the interface, relaxed in r²SCAN, in Å, from the guest outwards. The interface is normal to z.", "cell": [[9.029, 0.0, 0.0], [4.46, 7.851, 0.0], [1.113, 0.648, 23.214]], "atoms": "Cu 0.00 0.00 0.00; Si 1.12 0.65 -1.93; Si -1.12 -0.65 -1.93; Ti 0.00 0.00 2.62; Si 2.22 1.29 0.55; Si -2.23 1.32 0.53; Si 0.05 -2.59 0.53; Si -0.05 2.68 0.56; Si 2.31 -1.37 0.56; Si -2.34 -1.36 0.59; W 1.13 -1.96 -1.89; W -1.14 1.95 -1.89; Si 3.38 -0.65 -1.86; Si 1.10 3.26 -1.86; Si -1.11 -3.27 -1.86; Si -3.39 0.65 -1.86; Ti 3.00 -0.01 2.74; Ti 1.47 2.61 2.74; Ti -1.50 -2.61 2.74; Ti -3.01 -0.01 2.74; Ti 1.53 -2.60 2.75; Ti -1.51 2.62 2.75; W 0.00 0.00 -4.17; N -1.48 -0.86 3.87; N 1.48 -0.86 3.87; N -0.02 1.72 3.87; W 3.34 1.94 -1.89; W -3.34 -1.94 -1.88; W 2.23 3.91 0.35; W 4.51 0.01 0.35; Si 2.25 -1.31 -4.16; Si -0.03 2.61 -4.16; Si 0.02 -2.61 -4.16; Si -2.26 1.31 -4.16; Si -2.26 -1.31 -4.18; Si 2.26 1.31 -4.18; N 2.98 1.74 3.86; N 0.02 -3.48 3.85; N -3.02 1.74 3.85; Si 4.51 2.62 0.19; Si -4.53 -2.64 0.17; Ti 1.48 0.86 5.07; Ti 0.00 -1.74 5.07; Ti -1.51 0.86 5.07; Ti 4.47 2.60 2.66; Ti -4.49 -2.61 2.64; N -2.99 -3.49 3.88; N -4.51 -0.88 3.88; W -2.23 -3.93 -4.16; W -4.52 0.00 -4.16; Ti -3.01 -1.75 5.06; Ti 3.02 -1.75 5.07; Ti -0.03 3.50 5.07; N 0.00 0.00 6.33; Si -1.11 -0.65 -6.43; Si 1.12 0.65 -6.44; Si 4.48 2.61 -4.16; Si -4.49 -2.61 -4.15; Si 5.63 3.28 -1.91; Si -5.65 -3.29 -1.92; Ti 4.50 0.88 5.04; Ti 2.99 3.48 5.04; W 1.14 -1.97 -6.43; W -1.15 1.96 -6.43; N 3.00 -0.01 6.31; N 1.47 2.62 6.31; N -1.50 -2.61 6.30; N -3.01 -0.02 6.30; N 1.53 -2.61 6.30; N -1.52 2.62 6.30; Si 3.40 -0.64 -6.44; Si 1.12 3.27 -6.44; Si -1.12 -3.28 -6.44; Si -3.41 0.65 -6.44; W -3.37 -1.96 -6.42; W 3.37 1.96 -6.44; Ti -1.49 -0.87 7.58; Ti -0.02 1.73 7.59; Ti 1.50 -0.88 7.59; W 6.73 3.92 0.33; N -5.99 -3.48 3.88; N 4.49 2.61 6.28; N -4.50 -2.62 6.31; Ti 2.97 1.73 7.51; Ti 0.02 -3.47 7.51; Ti -3.01 1.74 7.51; Ti 5.98 3.48 5.04; W 0.01 0.01 -8.69; Ti -4.51 -0.87 7.55; Ti -2.99 -3.49 7.55; W -6.75 -3.93 -4.16; N 1.50 0.87 8.76; N 0.01 -1.75 8.77; N -1.52 0.87 8.77; Si -2.27 -1.32 -8.67; Si 2.26 -1.31 -8.72; Si -0.02 2.61 -8.72; Si 0.02 -2.62 -8.72; Si -2.27 1.31 -8.72; Si 5.62 3.27 -6.43; Si 2.26 1.31 -8.77; Si -5.63 -3.28 -6.43; N -3.01 -1.75 8.76; N 3.01 -1.75 8.77; N -0.03 3.48 8.77; W -2.23 -3.93 -8.71; W -4.52 0.00 -8.71; N 4.50 0.85 8.71; N 2.96 3.49 8.71; Ti 0.01 0.01 9.97; Si -4.48 -2.61 -8.66; Si 4.49 2.61 -8.77; Ti -6.01 -3.50 7.56; Ti -1.49 -2.64 9.88; Ti -3.03 0.01 9.88; Ti 3.01 0.02 9.92; Ti 1.50 2.61 9.92; Ti 1.50 -2.65 9.91; Ti -1.56 2.61 9.91; Si -1.14 -0.66 -10.78; Ti 4.48 2.61 9.67; Si 1.09 0.64 -11.05; N 6.00 3.49 8.70; W 1.13 -1.96 -10.94; W -1.14 1.95 -10.94; Ti -4.52 -2.63 10.00; Si -1.14 -3.25 -11.06; Si -3.38 0.62 -11.06; W -3.36 -1.96 -10.91; Si 3.42 -0.72 -11.08; Si 1.06 3.33 -11.08; W 3.37 1.96 -10.99; W -6.76 -3.93 -8.68; Si -5.60 -3.26 -10.75; Si 5.68 3.31 -11.08"}, "run_times": ["relaxations with the learned potential PET-MAD, which propose the guest's sites, 3 runs (81 to 135 atoms): 75 to 159 s each on 16 vCPUs (AMD EPYC, Intel Xeon).", "r²SCAN relaxation, 9 runs (81 to 135 atoms): 79 to 526 s each on 8 vCPUs (AMD EPYC, Intel Xeon).", "r²SCAN single point, with a search for lower electronic states, in the DFT code, 4 runs (81 atoms): 228 to 464 s each on 8 vCPUs (AMD EPYC).", "PBEsol stresses of the perfect crystal, for its lattice, in the DFT code (3 atoms): 22 s on 16 vCPUs (AMD EPYC).", "PBEsol single point, with a search for lower electronic states, in the DFT code, 4 runs (81 atoms): 102 to 263 s each on 8 vCPUs (AMD EPYC, Intel Xeon).", "RPBE stresses of the perfect crystal, for its lattice, in the DFT code (3 atoms): 25 s on 16 vCPUs (AMD EPYC).", "RPBE single point, with a search for lower electronic states, in the DFT code, 4 runs (81 atoms): 125 to 335 s each on 8 vCPUs (AMD EPYC, Intel Xeon Platinum 8259CL).", "r²SCAN single point, with a search for lower electronic states, in the DFT code, 5 runs (135 atoms): 604 to 1,400 s each on 16 vCPUs (AMD EPYC, AMD EPYC 9755, Intel Xeon).", "PBEsol single point, with a search for lower electronic states, in the DFT code, 2 runs (135 atoms): 239 to 356 s each on 16 vCPUs (AMD EPYC).", "RPBE single point, with a search for lower electronic states, in the DFT code, 2 runs (135 atoms): 288 to 429 s each on 16 vCPUs (AMD EPYC, Intel Xeon).", "r²SCAN relaxation, 4 runs (135 atoms): 782 to 2,493 s each on 16 vCPUs (AMD EPYC, Intel Xeon).", "r²SCAN single point, with a search for lower electronic states, in the DFT code (135 atoms): 134 s on one H200.", "r²SCAN single point, with a search for lower electronic states, in the DFT code, 4 runs (135 to 432 atoms): 64 to 173 s each on one H100.", "PBEsol single point, with a search for lower electronic states, in the DFT code, 4 runs (135 to 432 atoms): 32 to 55 s each on one H100.", "PBEsol single point, with a search for lower electronic states, in the DFT code (135 atoms): 50 s on one H200.", "RPBE single point, with a search for lower electronic states, in the DFT code, 4 runs (135 to 432 atoms): 37 to 63 s each on one H100.", "RPBE single point, with a search for lower electronic states, in the DFT code (135 atoms): 58 s on one H200.", "r²SCAN relaxation (432 atoms): 24 s on one H100."]}